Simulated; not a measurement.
{"material": "Pd₂As on ZnO(10-10)", "family": "contacts to zinc oxide and gallium oxide", "design": {"semiconductor": "ZnO", "face": "(10-10)", "contact": "Pd2As"}, "name": "Pd₂As on ZnO(10-10)", "semiconductor": "ZnO", "semiconductor_face": "(10-10)", "contact": "Pd2As", "contact_structure": "relaxed from COD 9012381", "contact_space_group": "Cmc2_1", "spin": "none, so any magnetic order is left out", "terminating_element": null, "segregated_element": null, "method": "Periodic cells of alternating semiconductor and contact, each with two interfaces and its own orientation of the contact, which takes the strain. The learned potential PET-MAD chose each cell's endings and arrangement. Our DFT code then relaxed all but the semiconductor's middle in r²SCAN (PAW, 480 eV). A barrier joins r²SCAN's Fermi level to the bulk's HSE06 band edges through the electrostatic potential in that middle, with spin–orbit coupling in the valence edge. It and the interface energy are means of the cell's two interfaces. The interface energy is against the bulk semiconductor and the strained contact, whose strain energy is the learned potential's, at the chemical potentials given, which are in the middle of any range that is left free, and against the pure element for any added atoms. That with no reservoir has each cell at the potentials that favour it least, of those that the two crystals allow. A relaxation has settled once its forces are under 0.12 eV/Å and the next step promises under 0.03 eV, or once they are under 0.35 eV/Å and two steps have gained under 0.03 eV.", "check_against_measurements": {"summary": "This method failed its comparison with measurements on such contacts. Against published electron barriers of 28 contacts on ZnO and β-Ga₂O₃, it was 0.57 eV off (root mean square), and 0.28 eV too low on average. The difference between two contacts was 0.75 eV off, which is worse than the 0.25 eV of predicting none, as it makes barriers vary with the metal far more than measured ones do. Compounds and interface energies are unchecked. That comparison came before the search was made to favour stoichiometric faces, and a rerun of most of its cases was still worse than predicting none. The calculated gaps of ZnO and β-Ga₂O₃ are only 2.50 and 4.19 eV, against a measured 3.35 (as quoted in Allen's thesis, University of Canterbury, 2008) and 4.88 (as quoted by Mock et al., Physical Review B 96, 245205, 2017), so hole barriers are probably too low. So these values are this method's, and aren't known to be a real contact's.", "properties": {}}, "notes": ["with one cell, the barrier is that of the arrangement found, and another search could give a different one", "arsenic's chemical potential is against its layers as r²SCAN relaxed them, which lie much further apart than in grey arsenic", "every interface is clean and at 0 K; the search lets the outer 3 to 4 Å of each crystal mix, which for a reactive metal can take up most or all of the contact, as that may be only 11 Å thick", "the search is short and can miss the lowest arrangement, and the barriers have no image lowering or band bending", "the k-mesh is shifted to leave out the zone's centre, so states at a band's very edge aren't sampled; a negative barrier means that the Fermi level lies in the band, and its size is rough", "VASP supplied the band edges' small steps from the k-mesh to the true extrema, and the spin–orbit shift", "in choosing the cells, any more or less O than a stoichiometric face has was priced at whichever end of the semiconductor's range of chemical potentials favours it least"], "caution": "Some of these results are doubtful; see the notes after them.", "electron_barrier_eV": 0.25, "hole_barrier_eV": 2.25, "hse06_band_gap_eV": 2.5, "interface_energy_J_per_m2": 1.37, "interface_energy_with_no_reservoir_J_per_m2": 1.37, "values_are": "means over the cells", "cells_without_a_result": 0, "barrier_standard_error_eV": 0.27, "barrier_standard_error_is": "from the 0.27 eV by which such a contact's cells usually scatter", "chemical_potentials_against_the_elements_eV": {"Zn": -1.64, "O": -1.64, "Pd": -0.28, "As": -0.57}, "cells": [{"contact_face": "(010)", "contact_strains_percent": [2.8, -1.4], "area_angstrom2": 67.7, "formula": "As24O64Pd48Zn64", "electron_barrier_eV": 0.25, "hole_barrier_eV": 2.25, "interface_energy_J_per_m2": 1.37, "rough_electron_barriers_at_the_semiconductors_upper_and_lower_faces_from_the_field_in_its_middle_eV": [0.09, 0.4], "k_mesh": [4, 4, 1], "largest_force_eV_per_angstrom": 0.053, "relaxation_settled": true, "thickest_mixed_layer_angstrom": 0.0, "contact_atoms": 72, "contact_atoms_over_3.6_angstrom_from_the_semiconductors": 54, "structure_from_the_learned_potential": {"lattice_angstrom": [[6.478, 0.0, 0.0], [0.0, 10.451, 0.0], [0.411, -3.377, 39.265]], "species": ["Pd", "Pd", "Pd", "As", "As", "As", "Pd", "Pd", "Pd", "Pd", "Pd", "As", "Pd", "As", "Pd", "Pd", "Pd", "As", "Zn", "Zn", "O", "O", "O", "Zn", "Zn", "O", "Zn", "O", "O", "Zn", "O", "O", "Zn", "Zn", "O", "Zn", "Zn", "Zn", "O", "O", "Zn", "O", "O", "O", "O", "O", "Zn", "Zn", "Zn", "Zn", "Zn", "O", "Zn", "O", "Zn", "O", "Zn", "O", "Zn", "O", "Zn", "O", "Zn", "O", "Zn", "O", "Zn", "O", "Zn", "O", "Zn", "O", "Zn", "O", "Zn", "O", "Zn", "O", "Zn", "O", "Zn", "O", "Zn", "O", "Zn", "O", "Zn", "O", "Zn", "O", "Zn", "O", "Zn", "O", "Zn", "O", "Zn", "O", "Zn", "O", "Zn", "O", "Zn", "O", "Zn", "O", "Zn", "O", "Zn", "O", "Zn", "O", "Zn", "O", "Zn", "Zn", "Zn", "Zn", "O", "O", "O", "O", "Zn", "O", "O", "Zn", "O", "Zn", "O", "Zn", "O", "Zn", "Zn", "O", "Zn", "Zn", "O", "O", "Zn", "O", "O", "Zn", "O", "O", "Zn", "Zn", "As", "As", "Pd", "Pd", "Pd", "Pd", "Pd", "As", "Pd", "Pd", "Pd", "Pd", "As", "As", "As", "Pd", "Pd", "Pd", "As", "As", "As", "Pd", "Pd", "Pd", "Pd", "Pd", "Pd", "Pd", "Pd", "Pd", "As", "As", "As", "Pd", "Pd", "Pd", "Pd", "Pd", "Pd", "As", "As", "As", "Pd", "Pd", "Pd", "Pd", "Pd", "Pd", "Pd", "Pd", "Pd", "As", "As", "As"], "cartesian_positions_angstrom": [[2.661, 8.06, -14.962], [2.609, 4.592, -14.778], [2.526, 0.993, -14.764], [4.528, 9.731, -14.526], [4.337, 2.778, -14.332], [4.498, 6.518, -14.367], [0.374, 2.789, -14.213], [0.445, 6.466, -14.279], [0.429, 9.473, -14.057], [5.102, 4.654, -12.889], [5.169, 0.969, -12.822], [1.102, 4.633, -12.686], [2.98, 9.64, -12.574], [1.185, 0.934, -12.562], [2.848, 6.312, -12.472], [2.811, 2.814, -12.381], [5.272, 7.627, -12.223], [1.26, 8.005, -11.931], [4.813, 10.423, -10.4], [4.819, 5.244, -10.344], [4.881, 3.307, -10.312], [4.856, 8.464, -10.219], [1.71, 3.2, -10.201], [1.633, 0.098, -10.161], [1.647, 5.144, -10.157], [1.513, 8.507, -10.095], [6.473, 2.634, -9.455], [6.417, 0.623, -9.383], [6.466, 5.836, -9.362], [3.356, 2.622, -9.337], [3.28, 0.623, -9.32], [3.245, 5.871, -9.3], [3.253, 7.83, -9.319], [6.353, 7.78, -9.186], [0.011, 3.213, -7.517], [6.458, 10.476, -7.481], [6.468, 5.178, -7.467], [3.25, 10.449, -7.436], [3.226, 8.467, -7.462], [3.264, 3.235, -7.452], [3.247, 5.201, -7.426], [6.458, 8.491, -7.398], [1.611, 0.624, -6.556], [1.607, 5.85, -6.549], [4.869, 5.858, -6.536], [4.86, 0.632, -6.527], [1.625, 2.611, -6.56], [4.888, 2.615, -6.536], [1.614, 7.831, -6.513], [4.831, 7.836, -6.496], [4.86, 0.01, -4.656], [4.854, 8.482, -4.652], [4.86, 5.226, -4.657], [4.861, 3.249, -4.671], [1.618, 0.013, -4.673], [1.621, 8.481, -4.663], [1.617, 5.223, -4.666], [1.62, 3.243, -4.683], [3.239, 7.846, -3.74], [3.239, 5.866, -3.74], [3.239, 2.62, -3.74], [3.239, 0.64, -3.74], [6.478, 7.846, -3.74], [6.478, 5.866, -3.74], [6.478, 2.62, -3.74], [6.478, 0.64, -3.74], [6.478, 0.008, -1.87], [6.478, 8.479, -1.87], [6.478, 5.233, -1.87], [6.478, 3.253, -1.87], [3.239, 0.008, -1.87], [3.239, 8.479, -1.87], [3.239, 5.233, -1.87], [3.239, 3.253, -1.87], [4.858, 7.846, -0.935], [4.858, 5.866, -0.935], [4.858, 2.62, -0.935], [4.858, 0.64, -0.935], [1.619, 7.846, -0.935], [1.619, 5.866, -0.935], [1.619, 2.62, -0.935], [1.619, 0.64, -0.935], [1.619, 0.008, 0.935], [1.619, 8.479, 0.935], [1.619, 5.233, 0.935], [1.619, 3.253, 0.935], [4.858, 0.008, 0.935], [4.858, 8.479, 0.935], [4.858, 5.233, 0.935], [4.858, 3.253, 0.935], [6.478, 7.846, 1.87], [6.478, 5.866, 1.87], [6.478, 2.62, 1.87], [6.478, 0.64, 1.87], [3.239, 7.846, 1.87], [3.239, 5.866, 1.87], [3.239, 2.62, 1.87], [3.239, 0.64, 1.87], [3.239, 0.008, 3.74], [3.239, 8.479, 3.74], [3.239, 5.233, 3.74], [3.239, 3.253, 3.74], [6.478, 0.008, 3.74], [6.478, 8.479, 3.74], [6.478, 5.233, 3.74], [6.478, 3.253, 3.74], [1.62, 7.853, 4.663], [1.618, 5.874, 4.656], [1.622, 2.609, 4.632], [1.618, 0.631, 4.679], [4.858, 7.85, 4.679], [4.859, 5.867, 4.673], [4.857, 2.613, 4.652], [4.859, 0.63, 4.688], [1.61, 5.228, 6.498], [1.614, 10.45, 6.536], [4.866, 5.223, 6.526], [4.862, 10.441, 6.549], [1.636, 3.249, 6.5], [1.622, 8.472, 6.548], [4.86, 3.238, 6.533], [4.855, 8.459, 6.576], [0.026, 2.569, 7.374], [3.232, 5.874, 7.428], [0.006, 5.879, 7.456], [3.229, 2.58, 7.419], [3.236, 0.604, 7.487], [0.017, 7.858, 7.482], [0.002, 0.596, 7.517], [3.221, 7.852, 7.492], [0.081, 3.284, 9.208], [3.137, 5.222, 9.248], [0.113, 5.253, 9.298], [3.217, 3.248, 9.292], [3.16, 10.425, 9.352], [0.063, 10.436, 9.407], [0.039, 8.444, 9.401], [3.193, 8.44, 9.414], [4.916, 2.747, 10.038], [4.838, 5.776, 10.174], [4.822, 0.712, 10.19], [4.86, 7.806, 10.196], [1.637, 0.69, 10.293], [1.649, 5.836, 10.325], [1.602, 2.668, 10.324], [1.603, 7.804, 10.53], [4.7, 4.824, 11.919], [4.773, 1.105, 12.142], [2.197, 4.516, 12.279], [6.292, 3.018, 12.412], [0.034, 9.859, 12.577], [2.251, 1.335, 12.513], [0.032, 6.389, 12.626], [4.722, 8.146, 12.656], [2.252, 8.158, 13.115], [4.031, 6.114, 14.02], [4.084, 10.09, 14.155], [3.984, 2.955, 14.169], [1.589, 3.044, 14.212], [1.652, 10.16, 14.444], [1.639, 6.202, 14.485], [6.262, 1.33, 14.797], [6.161, 8.136, 14.87], [6.193, 4.605, 14.914], [4.891, 9.849, 16.553], [4.927, 2.901, 16.505], [4.885, 6.471, 16.491], [3.121, 1.173, 16.372], [3.14, 4.68, 16.389], [3.009, 8.158, 16.182], [0.871, 9.934, 16.779], [0.959, 2.929, 16.8], [0.887, 6.403, 16.827], [5.7, 1.186, 18.369], [5.69, 4.668, 18.324], [5.728, 8.155, 18.376], [1.682, 1.193, 18.541], [1.678, 4.666, 18.55], [1.69, 8.166, 18.491], [3.485, 9.866, 18.684], [3.486, 2.926, 18.732], [3.481, 6.452, 18.674], [0.287, 2.904, 20.491], [0.228, 6.425, 20.514], [0.262, 9.883, 20.517], [4.955, 1.162, 20.736], [4.931, 4.641, 20.666], [4.924, 8.182, 20.704], [2.51, 1.132, 20.873], [2.481, 4.704, 20.885], [2.468, 8.156, 20.849], [4.177, 2.884, 22.435], [4.155, 6.464, 22.381], [4.139, 9.851, 22.524], [-0.112, 1.16, 22.913], [-0.13, 4.671, 22.82], [-0.114, 8.122, 22.952], [1.7, 2.905, 22.651], [1.681, 6.401, 22.726], [1.671, 9.876, 22.676]]}, "structure_relaxed_in_r2scan": {"lattice_angstrom": [[6.478, 0.0, 0.0], [0.0, 10.451, 0.0], [0.414, -3.426, 39.343]], "species": ["Pd", "Pd", "Pd", "As", "As", "As", "Pd", "Pd", "Pd", "Pd", "Pd", "As", "Pd", "As", "Pd", "Pd", "Pd", "As", "Zn", "Zn", "O", "O", "O", "Zn", "Zn", "O", "Zn", "O", "O", "Zn", "O", "O", "Zn", "Zn", "O", "Zn", "Zn", "Zn", "O", "O", "Zn", "O", "O", "O", "O", "O", "Zn", "Zn", "Zn", "Zn", "Zn", "O", "Zn", "O", "Zn", "O", "Zn", "O", "Zn", "O", "Zn", "O", "Zn", "O", "Zn", "O", "Zn", "O", "Zn", "O", "Zn", "O", "Zn", "O", "Zn", "O", "Zn", "O", "Zn", "O", "Zn", "O", "Zn", "O", "Zn", "O", "Zn", "O", "Zn", "O", "Zn", "O", "Zn", "O", "Zn", "O", "Zn", "O", "Zn", "O", "Zn", "O", "Zn", "O", "Zn", "O", "Zn", "O", "Zn", "O", "Zn", "O", "Zn", "O", "Zn", "Zn", "Zn", "Zn", "O", "O", "O", "O", "Zn", "O", "O", "Zn", "O", "Zn", "O", "Zn", "O", "Zn", "Zn", "O", "Zn", "Zn", "O", "O", "Zn", "O", "O", "Zn", "O", "O", "Zn", "Zn", "As", "As", "Pd", "Pd", "Pd", "Pd", "Pd", "As", "Pd", "Pd", "Pd", "Pd", "As", "As", "As", "Pd", "Pd", "Pd", "As", "As", "As", "Pd", "Pd", "Pd", "Pd", "Pd", "Pd", "Pd", "Pd", "Pd", "As", "As", "As", "Pd", "Pd", "Pd", "Pd", "Pd", "Pd", "As", "As", "As", "Pd", "Pd", "Pd", "Pd", "Pd", "Pd", "Pd", "Pd", "Pd", "As", "As", "As"], "cartesian_positions_angstrom": [[2.696, 8.078, -14.822], [2.566, 4.606, -14.831], [2.545, 1.033, -14.792], [4.501, 9.779, -14.488], [4.32, 2.818, -14.357], [4.463, 6.442, -14.368], [0.327, 2.815, -14.263], [0.397, 6.476, -14.34], [0.41, 9.531, -14.147], [5.067, 4.655, -12.799], [5.141, 1.028, -12.774], [1.06, 4.654, -12.705], [2.957, 9.743, -12.532], [1.134, 0.967, -12.564], [2.839, 6.281, -12.449], [2.769, 2.849, -12.44], [5.234, 7.688, -12.301], [1.258, 8.031, -12.037], [4.818, 10.421, -10.379], [4.832, 5.254, -10.264], [4.918, 3.331, -10.265], [4.851, 8.46, -10.233], [1.749, 3.206, -10.225], [1.644, 0.107, -10.202], [1.668, 5.157, -10.19], [1.516, 8.504, -10.177], [6.52, 2.63, -9.461], [6.43, 0.618, -9.377], [6.495, 5.854, -9.349], [3.378, 2.619, -9.343], [3.281, 0.622, -9.307], [3.243, 5.886, -9.278], [3.235, 7.846, -9.345], [6.378, 7.807, -9.223], [0.027, 3.216, -7.512], [6.464, 10.478, -7.489], [6.48, 5.183, -7.472], [3.253, 10.449, -7.438], [3.225, 8.468, -7.473], [3.273, 3.237, -7.448], [3.248, 5.203, -7.422], [6.464, 8.492, -7.415], [1.614, 0.626, -6.55], [1.612, 5.854, -6.538], [4.878, 5.859, -6.535], [4.865, 0.634, -6.524], [1.636, 2.61, -6.56], [4.899, 2.615, -6.543], [1.616, 7.832, -6.524], [4.836, 7.836, -6.516], [4.86, 0.007, -4.66], [4.855, 8.478, -4.66], [4.86, 5.226, -4.663], [4.862, 3.25, -4.67], [1.617, 0.011, -4.675], [1.62, 8.48, -4.665], [1.617, 5.222, -4.666], [1.62, 3.243, -4.68], [3.239, 7.846, -3.74], [3.239, 5.866, -3.74], [3.239, 2.62, -3.74], [3.239, 0.64, -3.74], [6.478, 7.846, -3.74], [6.478, 5.866, -3.74], [6.478, 2.62, -3.74], [6.478, 0.64, -3.74], [6.478, 0.008, -1.87], [6.478, 8.479, -1.87], [6.478, 5.233, -1.87], [6.478, 3.253, -1.87], [3.239, 0.008, -1.87], [3.239, 8.479, -1.87], [3.239, 5.233, -1.87], [3.239, 3.253, -1.87], [4.858, 7.846, -0.935], [4.858, 5.866, -0.935], [4.858, 2.62, -0.935], [4.858, 0.64, -0.935], [1.619, 7.846, -0.935], [1.619, 5.866, -0.935], [1.619, 2.62, -0.935], [1.619, 0.64, -0.935], [1.619, 0.008, 0.935], [1.619, 8.479, 0.935], [1.619, 5.233, 0.935], [1.619, 3.253, 0.935], [4.858, 0.008, 0.935], [4.858, 8.479, 0.935], [4.858, 5.233, 0.935], [4.858, 3.253, 0.935], [6.478, 7.846, 1.87], [6.478, 5.866, 1.87], [6.478, 2.62, 1.87], [6.478, 0.64, 1.87], [3.239, 7.846, 1.87], [3.239, 5.866, 1.87], [3.239, 2.62, 1.87], [3.239, 0.64, 1.87], [3.239, 0.008, 3.74], [3.239, 8.479, 3.74], [3.239, 5.233, 3.74], [3.239, 3.253, 3.74], [6.478, 0.008, 3.74], [6.478, 8.479, 3.74], [6.478, 5.233, 3.74], [6.478, 3.253, 3.74], [1.619, 7.848, 4.662], [1.618, 5.871, 4.656], [1.622, 2.607, 4.638], [1.618, 0.631, 4.682], [4.858, 7.847, 4.678], [4.859, 5.866, 4.669], [4.856, 2.612, 4.656], [4.86, 0.631, 4.687], [1.608, 5.226, 6.507], [1.614, 10.452, 6.549], [4.865, 5.222, 6.529], [4.864, 10.444, 6.556], [1.638, 3.248, 6.498], [1.614, 8.478, 6.533], [4.856, 3.24, 6.528], [4.849, 8.465, 6.562], [0.024, 2.568, 7.378], [3.233, 5.874, 7.424], [0.002, 5.887, 7.447], [3.23, 2.585, 7.437], [3.24, 0.612, 7.485], [0.01, 7.866, 7.48], [-0.001, 0.598, 7.522], [3.214, 7.854, 7.48], [0.074, 3.296, 9.191], [3.143, 5.231, 9.257], [0.086, 5.261, 9.302], [3.225, 3.254, 9.299], [3.181, 10.44, 9.368], [0.053, 10.455, 9.437], [0.015, 8.462, 9.379], [3.175, 8.453, 9.378], [4.923, 2.762, 10.075], [4.831, 5.783, 10.19], [4.824, 0.734, 10.224], [4.834, 7.815, 10.187], [1.646, 0.72, 10.27], [1.637, 5.847, 10.297], [1.59, 2.697, 10.324], [1.584, 7.809, 10.474], [4.688, 4.838, 11.966], [4.747, 1.112, 12.207], [2.167, 4.525, 12.337], [6.278, 3.021, 12.392], [0.021, 9.879, 12.559], [2.214, 1.345, 12.501], [0.014, 6.434, 12.594], [4.714, 8.177, 12.614], [2.25, 8.172, 13.002], [4.011, 6.159, 14.051], [4.029, 10.087, 14.173], [3.966, 2.939, 14.214], [1.577, 3.005, 14.23], [1.612, 10.087, 14.459], [1.618, 6.262, 14.464], [6.259, 1.306, 14.77], [6.225, 8.17, 14.862], [6.225, 4.606, 14.845], [4.901, 9.881, 16.543], [4.925, 2.927, 16.538], [4.894, 6.44, 16.471], [3.153, 1.184, 16.409], [3.14, 4.685, 16.366], [3.074, 8.161, 16.297], [0.875, 9.941, 16.805], [0.944, 2.926, 16.746], [0.864, 6.41, 16.806], [5.715, 1.208, 18.441], [5.73, 4.651, 18.402], [5.742, 8.171, 18.435], [1.695, 1.21, 18.538], [1.708, 4.669, 18.506], [1.709, 8.158, 18.514], [3.482, 9.881, 18.711], [3.495, 2.937, 18.734], [3.5, 6.435, 18.679], [0.274, 2.917, 20.536], [0.238, 6.413, 20.566], [0.272, 9.884, 20.577], [4.971, 1.167, 20.801], [4.935, 4.645, 20.733], [4.95, 8.163, 20.767], [2.529, 1.173, 20.87], [2.5, 4.684, 20.843], [2.503, 8.128, 20.851], [4.16, 2.906, 22.548], [4.133, 6.414, 22.488], [4.116, 9.849, 22.57], [-0.098, 1.163, 22.913], [-0.11, 4.662, 22.876], [-0.096, 8.11, 22.936], [1.691, 2.926, 22.679], [1.677, 6.375, 22.776], [1.671, 9.874, 22.739]]}}], "notes_on_the_results": {"notes": ["at electron barriers under 0.37 eV the Fermi level is inside r²SCAN's own conduction band, whose electrons may hold the barrier up"]}, "run_times": ["structure search with the learned potential PET-MAD (200 atoms): 1,627 s on 16 vCPUs (AMD EPYC).", "r²SCAN relaxation in our DFT code (200 atoms): 341 s on 16 vCPUs (AMD EPYC).", "r²SCAN single point in our DFT code (200 atoms): 727 s on 60 vCPUs (AMD EPYC)."]}